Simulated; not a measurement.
{"formula": "LaPrNd2O4Se3", "space_group": "Amm2", "property": "effective masses", "method": {"name": "r²SCAN without spin–orbit coupling or phonons, as the bare bands' conductivity masses, averaged over each edge's carriers at 300 K", "program": "Our DFT code and BoltzTraP2 26.3.1", "known_error": "We have no test with 4f electrons in the core, and in our tests against HSE06 with spin–orbit coupling, r²SCAN's mean masses were 8% off for the electrons of 12 semiconductors and 13% off for the holes of nine, which were mostly too light."}, "notes": ["A carrier's mass is the harmonic mean over directions.", "The distance to the next band is the least at one k-point, among the states within 0.1 eV of the edge.", "Real 4f levels, which are left out, can lie within the gap, and then take the place of a band edge.", "Coordinates of k are in the reciprocal axes of the conventional cell.", "The remaining notes are on the crystal's structure and ground state.", "Pr and Nd are calculated as trivalent, with their 4f electrons held in the core, so those moments and levels are left out. Their PAW files are pslibrary's, regenerated with an added f projector that was set by agreement with VASP.", "Pr's filled 4f level can really lie above the anions' bands, and narrow the gap greatly.", "The gap in r²SCAN is typically 20 to 30% too narrow, by our tests."], "caution": "Some of these results are doubtful; see the notes after them.", "values": {"electron_mass_mₑ": 0.27, "electron_masses_by_direction_mₑ": {"along a": 0.098, "along b": 1.7, "along c": 3.1}, "electron_density_of_states_mass_mₑ": 0.7, "effective_density_of_conduction_states_at_300_K_per_cm3": 1.5e+19, "conduction_bottom_at": "zone-boundary point k = (0.5, 0, 0)", "distance_to_the_next_conduction_band_eV": 1.4, "hole_mass_mₑ": 0.56, "hole_masses_by_direction_mₑ": {"along a": 0.24, "along b": 0.95, "along c": 6.1}, "hole_density_of_states_mass_mₑ": 2.0, "effective_density_of_valence_states_at_300_K_per_cm3": 6.9e+19, "valence_top_at": "zone-boundary point k = (0.5, 0, 0)", "distance_to_the_next_valence_band_eV": 0.01}, "structure": {"cell": {"a": 8.499, "b": 4.046, "c": 13.09}, "sites": [["La", "2a", 0, 0, 0], ["Pr", "2b", 0.5, 0, 0.0185], ["Nd", "4c", 0.2368, 0, 0.6843], ["O", "2a", 0, 0, 0.5882], ["O", "2b", 0.5, 0, 0.6175], ["O", "4c", 0.2444, 0, 0.0906], ["Se", "2a", 0, 0, 0.3081], ["Se", "4c", 0.3535, 0, 0.3561]], "relaxed_in": "r²SCAN", "starting_structure": "a calculated one from the Open Quantum Materials Database"}, "ground_state": {"method": "r²SCAN", "program": "our DFT code", "energy_above_hull_meV_per_atom": 0, "magnetic_order_without_4f_moments": "none"}, "notes_on_the_results": {"notes": ["HSE06 puts the valence top near k = (0.5, 0.38, 0.95), so the holes' masses may differ from these."]}, "run_times": {"this_property": ["Our DFT code, r²SCAN single point with band energies (11 atoms, 48 k-points, bands at 56 k-points): 57 s on 4 vCPUs (Intel Xeon).", "Our DFT code, r²SCAN single point with band energies, 5 runs (11 atoms, 48 k-points): from 9 s (bands at 179 k-points) to 39 s (bands at 320 k-points) on 16 vCPUs, summing to 2.2 min.", "BoltzTraP2, band interpolation and Boltzmann transport (11 atoms, 3 bands, 700 irreducible k-points): 19 s on 4 vCPUs (AMD EPYC).", "Together these used 41 vCPU-minutes."]}}